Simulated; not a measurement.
{"material": "amorphous SiO₂/largely crystalline HfO₂ with an oxide layer of 75% Sc and 25% Ga", "family": "dipole layers between amorphous silica and largely crystalline hafnia", "design": {"dopant": "Ga", "codopant": "Sc", "share": 75}, "added_cations_1e14_per_cm2": {"Ga": 1.81, "Sc": 5.44}, "method": "Learned potentials made this structure. NEP89 quenched the two films, and PET-MAD relaxed them, and then, with every mass set to 25 u, melted the middle of the stack at 5000 K, held it at 3200 K for 4.5 ps, cooled it to 1400 K in 9 ps and then to 100 K, and relaxed it. r²SCAN at 500 eV (PAW, Γ point, dipole correction) then relaxed it for up to 12 steps, towards 0.12 eV/Å. Atoms tagged 0 stayed where the potentials put them, and those tagged 2 moved as one body. The undoped stacks' and crystalline oxides' values were calculated beforehand in the DFT code, with the same PAW files. A threshold shift is the vacuum step of a blank, which is the same stack with a layer of HfO₂, less this stack's.", "check_against_measurements": "This method missed its check: for six elements, differences between mean shifts were 0.32 V off, where 0.25 was allowed and predicting no change gives 0.44. That supports a large change's direction, and not its size. The other quantities are unchecked. No measured shift was compared for Ga. Measured with Sc alone, in other stacks: −0.05 V for a whole film of its oxide, with fixed charge taken out (Adachi et al., ECS Transactions 11(4), 157, 2007).", "limits": "There is no silicon channel, gate metal or fixed charge, and the layer was put at the interface by hand. The potentials have no explicit long-range electrostatics. PET-MAD's energies favour large dipoles more than r²SCAN's do, so it probably exaggerates differences between layers. The slab's free faces can set its gap. The melt's height is fixed by an assumed volume for each oxide, which the added thickness mostly repeats.", "note": "This is one small glass. Its step scatters from glass to glass by 0.6 to 1.2 V, depending on the layer, so only the mean of many is a prediction. A state's shares are as the DFT code divides it among the atoms, and another division would give other shares.", "zero_of_the_shifts": "The blank only adds HfO₂ to HfO₂, which should shift nothing, yet its vacuum step lies 0.26 ± 0.05 V from that of the stack with no layer, for an unknown cause. So the zero of these shifts is unsure by about that much, and those from the blank were mostly more negative than the measured ones. This layer's mean shift is negative from the blank and positive from the stack with no layer, so the calculation doesn't show which way it moves a threshold.", "threshold_shift_of_all_cells_V": {"mean": -0.206, "standard_error": 0.065, "cells": 125, "mean_from_the_stack_with_no_layer": 0.062}, "r2SCAN": {"vacuum_step_hafnia_less_silica_eV": -0.333, "slab_gap_eV": 4.258, "highest_filled_state_shares": {"O": 0.96, "Si": 0.0, "Hf": 0.04, "Sc": 0.0, "Ga": 0.0}, "lowest_empty_state_shares": {"O": 0.52, "Si": 0.11, "Hf": 0.03, "Sc": 0.31, "Ga": 0.04}, "threshold_shift_V": -0.434, "largest_force_left_eV_per_angstrom": 0.084, "dopants": {"Ga": {"effective_coordination_number": 4.42, "oxygen_bond_angstrom": 1.905, "share_of_its_oxygens_on_Si": 0.0, "share_of_its_oxygens_on_Hf": 0.89}, "Sc": {"effective_coordination_number": 4.27, "oxygen_bond_angstrom": 2.049, "share_of_its_oxygens_on_Si": 0.3, "share_of_its_oxygens_on_Hf": 0.6}}, "Si_O_Si_bridges": 44, "oxygens_on_one_Si": 9, "O_O_bonds": 0}, "structure_from_the_learned_potentials": {"cell_angstrom": [10.5, 10.5, 29.0], "elements": "O Si Si O O Si Si O O Si O O O O O O Si Si O O O O O Si O O O O O Si O O Si Si Si O O O O O Si O Si O O Si O Si O O O O O O Si Si Si O Si O Si O O O O O Si Si Si O O O O O Hf O O O O O Hf O Hf O Hf O O O O Hf O O O O O Hf O Hf Hf O Hf O O Hf Hf O O O O Hf O O Hf O O Hf Hf O Hf Hf O Hf Hf O O O Hf O O O O Hf O Hf O O Hf Hf O O O O O O O O Sc O O O O Sc Sc Sc O O Ga O Sc O Sc O Ga O", "tags": "10001001011011011111001100001111101001110010110010011001110010110010011122221221212122121122222112222121121211221221121211111121211221122211111111111111111111111111", "positions_angstrom": [[1.384, 3.164, 11.245], [0.858, 0.258, 6.773], [0.683, 7.931, 6.426], [0.767, 7.976, 8.056], [5.349, 4.631, 12.216], [5.648, 7.048, 6.68], [1.409, 3.101, 6.839], [3.918, 6.75, 12.54], [6.904, 7.275, 5.628], [3.806, 0.886, 11.716], [0.047, 9.807, 12.237], [8.52, 2.298, 8.301], [4.214, 1.832, 12.943], [2.73, 10.329, 12.47], [2.857, 6.079, 8.145], [5.393, 3.971, 15.548], [2.343, 6.473, 12.218], [7.138, 6.977, 16.477], [9.01, 7.749, 11.545], [1.874, 9.009, 10.417], [10.346, 3.455, 6.58], [1.143, 9.414, 5.892], [10.035, 3.515, 13.073], [9.302, 9.33, 11.273], [4.306, 6.373, 6.024], [8.108, 4.556, 7.08], [7.948, 8.412, 7.712], [8.141, 2.042, 5.828], [7.961, 10.199, 11.598], [7.683, 2.632, 9.685], [8.507, 5.334, 12.167], [2.128, 6.227, 10.627], [5.162, 6.113, 11.665], [8.178, 8.204, 6.092], [6.576, 0.002, 10.786], [1.36, 10.481, 8.296], [1.685, 6.778, 5.898], [3.152, 1.514, 10.366], [6.469, 9.305, 9.712], [1.591, 7.821, 12.738], [8.206, 0.493, 6.382], [6.148, 6.028, 7.828], [8.547, 3.72, 12.497], [6.993, 0.261, 7.476], [1.661, 5.213, 12.94], [1.572, 9.267, 12.002], [1.627, 2.932, 8.426], [8.802, 3.104, 6.905], [9.898, 9.471, 9.771], [5.395, 8.51, 7.41], [6.852, 3.969, 9.331], [8.491, 2.922, 11.064], [4.679, 6.244, 10.113], [9.749, 0.4, 6.896], [2.838, 5.842, 6.551], [2.325, 2.879, 9.936], [8.035, 6.502, 11.134], [6.555, 6.948, 11.638], [6.639, 9.308, 8.145], [1.596, 1.596, 6.206], [1.123, 3.664, 12.811], [2.412, 4.269, 6.266], [5.918, 8.132, 16.569], [6.683, 1.423, 10.04], [9.667, 7.594, 5.902], [8.064, 9.692, 5.387], [3.272, 5.652, 9.623], [0.899, 9.18, 9.147], [7.376, 5.182, 8.397], [8.172, 6.089, 9.551], [7.451, 3.294, 13.632], [3.415, 4.056, 9.803], [4.648, 6.574, 21.802], [4.318, 8.324, 23.613], [3.169, 10.074, 23.187], [7.126, 4.824, 23.567], [8.52, 1.519, 19.324], [9.571, 8.327, 23.61], [7.169, 10.078, 21.607], [5.792, 10.478, 14.797], [0.505, 1.324, 22.08], [2.765, 4.725, 16.161], [5.762, 4.824, 22.088], [8.62, 4.997, 19.612], [3.172, 3.074, 23.184], [1.874, 4.83, 23.563], [0.705, 3.168, 17.803], [7.175, 6.568, 21.605], [7.684, 5.682, 15.554], [7.528, 10.216, 19.455], [4.645, 3.074, 21.794], [4.644, 10.077, 21.802], [9.896, 6.578, 21.797], [1.873, 1.324, 23.553], [9.57, 4.83, 23.613], [2.17, 10.088, 19.533], [3.229, 8.26, 19.734], [8.425, 6.575, 23.19], [5.76, 1.327, 22.092], [9.568, 1.32, 23.608], [8.423, 3.076, 23.195], [1.818, 2.88, 14.017], [1.92, 3.078, 21.601], [2.053, 2.991, 19.485], [4.368, 4.734, 17.44], [7.175, 3.075, 21.609], [0.606, 1.099, 16.149], [9.896, 3.078, 21.805], [0.847, 1.302, 19.902], [9.52, 1.568, 17.459], [9.89, 10.075, 21.792], [7.129, 8.324, 23.559], [7.273, 6.543, 19.477], [1.92, 10.072, 21.6], [1.924, 6.574, 21.6], [7.335, 3.277, 19.452], [4.658, 8.386, 18.163], [4.314, 1.329, 23.613], [2.039, 2.741, 16.011], [3.172, 6.574, 23.188], [1.014, 9.672, 17.945], [4.744, 1.365, 18.329], [2.168, 6.527, 19.491], [0.156, 8.153, 16.03], [3.663, 10.107, 18.019], [8.06, 1.565, 16.132], [0.511, 4.829, 22.086], [0.816, 4.716, 19.98], [1.876, 8.326, 23.557], [3.506, 1.488, 15.82], [0.596, 6.356, 18.046], [8.423, 10.074, 23.189], [7.126, 1.329, 23.568], [9.954, 8.307, 18.274], [5.938, 8.239, 19.755], [4.316, 4.82, 23.608], [0.509, 8.328, 22.082], [5.758, 8.326, 22.088], [3.39, 6.809, 17.618], [6.04, 1.386, 19.953], [6.099, 4.861, 20.019], [8.504, 8.407, 19.746], [3.362, 1.344, 19.803], [2.668, 9.214, 15.275], [3.297, 4.843, 19.288], [8.326, 7.049, 17.691], [5.381, 3.353, 13.651], [7.969, 8.134, 15.423], [8.69, 3.557, 17.637], [0.695, 8.25, 19.954], [6.116, 6.009, 17.671], [7.122, 9.968, 16.022], [7.333, 3.582, 16.011], [1.609, 6.494, 16.193], [8.871, 10.035, 17.747], [0.164, 5.564, 15.372], [10.099, 4.69, 18.47], [5.986, 3.099, 17.904], [3.91, 0.103, 14.537], [6.196, 10.34, 17.915], [9.358, 6.823, 14.809], [5.13, 10.462, 11.492], [1.185, 9.786, 16.092], [3.354, 2.865, 17.82]]}, "structure_after_r2SCAN": {"cell_angstrom": [10.5, 10.5, 29.0], "elements": "O Si Si O O Si Si O O Si O O O O O O Si Si O O O O O Si O O O O O Si O O Si Si Si O O O O O Si O Si O O Si O Si O O O O O O Si Si Si O Si O Si O O O O O Si Si Si O O O O O Hf O O O O O Hf O Hf O Hf O O O O Hf O O O O O Hf O Hf Hf O Hf O O Hf Hf O O O O Hf O O Hf O O Hf Hf O Hf Hf O Hf Hf O O O Hf O O O O Hf O Hf O O Hf Hf O O O O O O O O Sc O O O O Sc Sc Sc O O Ga O Sc O Sc O Ga O", "tags": "10001001011011011111001100001111101001110010110010011001110010110010011122221221212122121122222112222121121211221221121211111121211221122211111111111111111111111111", "positions_angstrom": [[1.489, 3.204, 11.148], [0.858, 0.258, 6.773], [0.683, 7.931, 6.426], [0.767, 7.976, 8.056], [5.453, 4.612, 12.14], [5.648, 7.048, 6.68], [1.409, 3.101, 6.839], [4.035, 6.759, 12.496], [6.904, 7.275, 5.628], [3.859, 0.875, 11.581], [0.099, 9.793, 12.235], [8.52, 2.298, 8.301], [4.405, 1.841, 12.713], [2.754, 10.394, 12.365], [2.857, 6.079, 8.145], [5.778, 4.029, 15.342], [2.465, 6.503, 12.161], [7.583, 6.953, 16.102], [9.117, 7.731, 11.484], [1.895, 8.99, 10.388], [10.346, 3.455, 6.58], [1.143, 9.414, 5.892], [10.208, 3.509, 13.006], [9.352, 9.325, 11.275], [4.306, 6.373, 6.024], [8.108, 4.556, 7.08], [7.948, 8.412, 7.712], [8.141, 2.042, 5.828], [8.002, 10.164, 11.606], [7.705, 2.636, 9.683], [8.683, 5.307, 12.052], [2.233, 6.244, 10.584], [5.272, 6.1, 11.625], [8.178, 8.204, 6.092], [6.616, -0.022, 10.808], [1.36, 10.481, 8.296], [1.685, 6.778, 5.898], [3.224, 1.494, 10.223], [6.529, 9.307, 9.707], [1.695, 7.836, 12.699], [8.206, 0.493, 6.382], [6.148, 6.028, 7.828], [8.738, 3.701, 12.384], [6.993, 0.261, 7.476], [1.764, 5.251, 12.865], [1.628, 9.29, 11.969], [1.627, 2.932, 8.426], [8.802, 3.104, 6.905], [9.913, 9.513, 9.765], [5.395, 8.51, 7.41], [6.852, 3.969, 9.331], [8.658, 2.919, 10.953], [4.771, 6.248, 10.076], [9.749, 0.4, 6.896], [2.838, 5.842, 6.551], [2.419, 2.885, 9.862], [8.137, 6.488, 11.092], [6.666, 6.928, 11.616], [6.639, 9.308, 8.145], [1.596, 1.596, 6.206], [1.287, 3.684, 12.713], [2.412, 4.269, 6.266], [6.347, 8.085, 16.144], [6.715, 1.436, 10.118], [9.667, 7.594, 5.902], [8.064, 9.692, 5.387], [3.366, 5.648, 9.591], [0.899, 9.18, 9.147], [7.376, 5.182, 8.397], [8.216, 6.088, 9.501], [7.641, 3.231, 13.471], [3.522, 4.048, 9.708], [5.16, 6.53, 21.422], [4.83, 8.28, 23.233], [3.681, 10.03, 22.807], [7.638, 4.78, 23.186], [9.019, 1.461, 18.938], [10.083, 8.283, 23.23], [7.681, 10.033, 21.227], [6.313, 10.509, 14.414], [1.017, 1.28, 21.7], [3.191, 4.686, 15.835], [6.274, 4.779, 21.708], [9.124, 4.982, 19.205], [3.684, 3.03, 22.804], [2.386, 4.785, 23.183], [1.213, 3.104, 17.451], [7.687, 6.524, 21.225], [8.117, 5.643, 15.209], [8.014, 10.152, 19.076], [5.157, 3.03, 21.414], [5.156, 10.033, 21.422], [10.408, 6.534, 21.417], [2.385, 1.28, 23.173], [10.082, 4.785, 23.233], [2.671, 10.067, 19.16], [3.758, 8.244, 19.35], [8.937, 6.53, 22.81], [6.272, 1.282, 21.711], [10.08, 1.276, 23.228], [8.935, 3.031, 22.815], [2.104, 2.874, 13.796], [2.432, 3.034, 21.22], [2.564, 2.96, 19.137], [4.824, 4.764, 17.113], [7.687, 3.031, 21.228], [1.12, 1.02, 15.811], [10.408, 3.034, 21.424], [1.354, 1.256, 19.517], [10.008, 1.514, 17.091], [10.402, 10.03, 21.412], [7.641, 8.28, 23.178], [7.762, 6.504, 19.097], [2.432, 10.027, 21.22], [2.436, 6.53, 21.22], [7.867, 3.236, 19.091], [5.148, 8.395, 17.778], [4.826, 1.285, 23.232], [2.518, 2.695, 15.743], [3.684, 6.529, 22.808], [1.501, 9.605, 17.589], [5.255, 1.339, 17.963], [2.668, 6.524, 19.139], [0.643, 8.095, 15.654], [4.139, 10.106, 17.622], [8.536, 1.52, 15.786], [1.023, 4.784, 21.706], [1.3, 4.666, 19.597], [2.388, 8.282, 23.177], [4.072, 1.542, 15.436], [1.084, 6.349, 17.723], [8.935, 10.03, 22.809], [7.638, 1.284, 23.188], [10.441, 8.265, 17.924], [6.462, 8.235, 19.352], [4.828, 4.776, 23.227], [1.021, 8.284, 21.702], [6.27, 8.281, 21.708], [3.868, 6.776, 17.251], [6.549, 1.323, 19.576], [6.606, 4.806, 19.63], [9.028, 8.37, 19.396], [3.873, 1.311, 19.438], [3.19, 9.153, 14.977], [3.779, 4.825, 18.97], [8.786, 7.058, 17.303], [5.578, 3.29, 13.54], [8.435, 8.104, 15.038], [9.214, 3.508, 17.266], [1.217, 8.212, 19.591], [6.598, 5.998, 17.326], [7.628, 9.942, 15.657], [7.76, 3.537, 15.733], [2.066, 6.424, 15.873], [9.351, 9.983, 17.359], [0.52, 5.459, 15.27], [10.608, 4.662, 18.069], [6.548, 3.022, 17.535], [4.418, 0.042, 14.259], [6.669, 10.276, 17.526], [9.823, 6.754, 14.544], [5.135, 10.347, 11.441], [1.678, 9.71, 15.751], [3.875, 2.857, 17.488]]}, "run_times": ["melt and quench of 2 cells with the learned potential PET-MAD, 64 runs (164 atoms): 4,152 to 5,146 s each on 4 vCPUs (AMD EPYC).", "r²SCAN relaxation, 127 runs (164 atoms): 97 to 1,127 s each on 16 vCPUs (AMD EPYC, Intel Xeon).", "HSE06 single point, 4 runs (164 atoms): 407 to 981 s each on 16 vCPUs (AMD EPYC, Intel Xeon)."]}